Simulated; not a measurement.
{"formula": "TiNi4P2", "space_group": "P4_2/mnm", "property": "magnetic ground state among collinear orders", "method": {"name": "r²SCAN", "program": "dft", "known_error": "On metals with no moment on V to Ni or in an f shell in our tests, it told rightly whether a magnet has a net moment or is an antiferromagnet in 4 of 7, gave moments to 7 of 18 that have no magnetic order, and made weak magnets' moments several times too large. Its competing phases and elements may have used any of our builds. Put on one zero, their energies agreed within 0.13 meV per atom in nine of ten, but about one magnetic run in fifty ended in another state."}, "notes": ["The moments are spins alone, and a site's is that within a sphere whose radius is about 0.4 of its atom's shortest bond.", "The polarisation is averaged over about 0.1 eV."], "caution": "Some of these results are doubtful; see the notes after them.", "values": {"magnetic_order": "ferromagnetic", "kind_of_order_is_decided_in_this_method": true, "net_moment_μB_per_formula_unit": 0.71, "magnetisation_T": 0.1, "site_moments_μB": {"Ti": 0.29, "Ni": 0.09}, "spin_polarisation_at_fermi_level_percent": 0, "list_of_orders": [{"order": "parallel spins", "energy_meV_per_magnetic_atom": 0}, {"order": "spins opposed in half of the Ti–Ti pairs at 5.11 Å, all at 6.78 Å and none at 7.01 Å", "energy_meV_per_magnetic_atom": 6.5}, {"order": "spins opposed in half of the Ti–Ti pairs at 5.11 Å, half at 6.78 Å and none at 7.01 Å", "energy_meV_per_magnetic_atom": 6.8}, {"order": "spins opposed in none of the Ti–Ti pairs at 5.11 Å, none at 6.78 Å and all at 7.01 Å (0.2 μB on only half of the Ti)", "energy_meV_per_magnetic_atom": 7.9}]}, "structure": {"cell": {"a": 6.785, "c": 3.506}, "sites": [["Ti", "2a", 0, 0, 0], ["Ni", "8i", 0.1694, 0.581, 0], ["P", "4f", 0.2778, 0.2778, 0]], "relaxed_in": "r²SCAN", "starting_structure": "a calculated one, made by putting other elements into a structure from the Materials Project or the Crystallography Open Database and relaxing it with the learned potential PET-OMat"}, "ground_state": {"method": "r²SCAN", "program": "dft", "energy_above_hull_meV_per_atom": 15}, "notes_on_the_results": {"notes": ["By their coarse meshes of k-points, the list's energies can be several meV off.", "DFT often gives a metal weak moments that the real one lacks, so this one's may not be real.", "This is the lowest state found from ten collinear starts. The list's distances and energies, per Ti, are from rougher runs with fewer k-points, on the structure relaxed from parallel spins. With the two compared states relaxed and with the full k-points, the best other state lies 5.7 meV per Ti higher. The list leaves out the state without moments, which lies at +8.9."]}}